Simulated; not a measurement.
{"formula": "In3GaN4", "space_group": "Cm", "property": "point defect", "of": {"defect": "In on Ga's site"}, "method": {"name": "r²SCAN supercell at one k-point, searched from several starting structures in PBEsol, corrected for its size, and set against HSE06's band edges, with the energies of the states that are stable or nearly so from a larger supercell of 144 atoms", "program": "VASP 6.6.1, with our DFT code for the band edges and the permittivity, and pydefect 0.10.1 for the correction", "known_error": "This sort of defect wasn't checked systematically, but donors' levels deeper than 0.1 eV were 0.4 eV from measured ones on average, and anion vacancies' 0.6 eV; formation energies were 0.5 eV off for Schottky and Frenkel pairs, nearly all in halides, and a like calculation of neutral oxygen vacancies was 0.8 eV off; those tests had no larger supercell."}, "notes": ["Charges from +2 to −2 were calculated, in a supercell of 72 atoms whose images lie 10.3 Å apart. There, at one mean-value k-point, away from Γ, VASP relaxed 23 defect structures with PBEsol, and then, with r²SCAN, the best at each charge that the defect held. A relaxation stops, often at its first step in the second functional, once it is predicted to gain under 4 meV more in the first or 8 meV in the second, and that gain is counted. One that runs out of steps may have up to 50 meV left. The size correction (after Kumagai and Oba) uses a static permittivity of 11.9 to 13.2 by axis, from our DFT code's perturbation theory with r²SCAN. That functional gives this crystal a direct gap of only 0.33 eV, so the permittivity is a rough one, from a coarse k-mesh that avoids the points of high symmetry.", "An electron that might trap itself beside it wasn't sought. Only the nearest neighbours are listed, so longer bonds may be left out."], "caution": "Some of these results are doubtful; see the notes after them.", "structure": {"cell": {"a": 12.681, "b": 3.449, "c": 5.992, "beta": 117.93}, "sites": [["In", "2a", 0, 0, 0], ["In", "2a", 0.2441, 0, 0.9068], ["In", "2a", 0.4888, 0, 0.4893], ["Ga", "2a", 0.7457, 0, 0.4176], ["N", "2a", 0.1947, 0, 0.2137], ["N", "2a", 0.4337, 0, 0.0975], ["N", "2a", 0.6827, 0, 0.6624], ["N", "2a", 0.9213, 0, 0.5933]], "relaxed_in": "r²SCAN", "starting_structure": "an ordered model of a disordered alloy, made by putting other elements into a structure from the Materials Project or the Crystallography Open Database and relaxing it with the learned potential PET-OMat"}, "values": {"host_band_gap_eV": 1.01, "stable_charges": [0], "transition_levels": [], "formation_energy_with_fermi_level_at_valence_band_top_eV": {"0": -0.41}, "formation_energy_with_fermi_level_in_mid_gap_eV": -0.41, "growth_for_these_energies": {"chemical_potentials_from_elements_at_0_K_eV": {"In": 0.0, "Ga": -1.11}, "in_equilibrium_with": ["the phases into which the crystal would decompose, in its place", "elemental In", "solid GaN from the Materials Project"]}}, "ground_state": {"method": "r²SCAN", "program": "our DFT code", "energy_above_hull_meV_per_atom": 47, "magnetic_order": "none"}, "notes_on_the_results": {"notes": ["Its formation energy is below zero at every Fermi level, so either the crystal takes up this defect in bulk, or a competing phase that would limit it isn't listed.", "Aligned by the mean electrostatic potential, HSE06's valence-band top lies 0.49 eV below r²SCAN's, and its conduction-band bottom 0.18 eV above r²SCAN's, whose gap is 0.34 eV with the supercell's settings. Unless it is said below, a deep level stays put while those edges move, so its depth changes by that edge's shift.", "With r²SCAN, VASP also relaxed the states that are stable or nearly so in a larger supercell, of 144 atoms whose images lie 13.2 Å apart, and corrected them likewise. That changed their energies by −0.03 eV at 0. The results include those changes, while the structures and any other state's energy are the first cell's. Counting from the valence-band top, the first cell alone gave no level in the gap.", "The defect is neutral at every Fermi level, with no level in the gap.", "At a charge of 0, it has 4 N at 2.16 to 2.20 Å, where Ga had 4 N at 1.97 to 2.04 Å.", "By these energies the crystal can't form from N₂ at 1000 K and 1 bar (−1.03 eV for N), so, of the growths that its competing phases allow, the one that needs the least of that gas is taken, whether or not it is the best. These energies put the crystal 47 meV per atom above its competing phases of other formulas, so it is taken as level with them, which narrows the chemical potentials' range or fixes them.", "With the Fermi level at the valence-band top, the formation energy is 2.11 eV at a charge of +2. By these runs that charge is never stable, and in a larger cell the defect may not keep it.", "The remaining notes are on the crystal's structure and ground state.", "Another structure of this formula, one from the Materials Project in space group P6_3mc, lies 26 meV per atom below the crystal.", "In r²SCAN, a gap as narrow as this crystal's is often half the real one, or less."]}, "run_times": {"this_property": ["Our DFT code, r²SCAN single point (8 atoms, 80 k-points): 6 s on 4 vCPUs (Intel Xeon 6975P-C).", "Our DFT code, HSE06 single point with band energies (8 atoms, 135 k-points, bands at 1 k-point): 65 s on 16 vCPUs (AMD EPYC).", "Our DFT code, r²SCAN single point with band energies (8 atoms, 225 k-points, bands at 4 k-points): 16 s on 4 vCPUs (Intel Xeon).", "Our DFT code, r²SCAN DFPT permittivity and Born charges with their ground state (8 atoms, 80 k-points): 64 s on 16 vCPUs (AMD EPYC).", "Our DFT code, r²SCAN DFPT Γ-point phonons with their ground state (8 atoms, 80 k-points): 5.4 min on 16 vCPUs (AMD EPYC).", "pydefect, finite-size charge corrections, 23 runs: 2 to 3 s each on 4 vCPUs, summing to 48 s.", "Its runs, timed or not, include those on the perfect crystal, and any on an element, but not those behind its hull of competing phases."]}}